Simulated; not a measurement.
{"formula": "Ag3AsO4", "space_group": "R3c", "property": "phonon spectrum", "method": {"name": "harmonic phonons by finite displacements in r²SCAN", "program": "The DFT code for the forces and phonopy 4.13 for the dynamical matrices, with our own scripts for the force constants, their interpolation and the sums", "known_error": "In our tests of r²SCAN on insulators without moments, the highest optical frequency at Γ, without any longitudinal shift, was typically 1.3% from the measured one (91 crystals) and the entropy at 298 K 1.2% (62), with nine in ten within about 6 and 4%, but one soft polar mode was 30% too low. Those tests had phonopy's usual interpolation, and not this one, which hasn't been tested against measurement. It's least sure for the softest sound waves, which it can make too stiff or too soft, and so for the displacements, above all in layers, chains or molecules."}, "notes": ["The force constants are from frozen waves at 4 distinct wavevectors, on a superlattice that is at least 12 Å across.", "The LO–TO splitting is from Born charges and ε∞ found by perturbation theory with r²SCAN.", "The optical frequencies at Γ are without the shift of the longitudinal modes.", "The sums over the modes are given whether or not the crystal survives to each temperature, and leave out anharmonicity and thermal expansion.", "An instability between the calculated wavevectors could be missed, as could a weak one to a uniform strain.", "The Debye temperature is that of a Debye spectrum with the same mean frequency, and can lie far from the usual one, which rests on the sound waves.", "Wavevectors q are in the reciprocal axes of the conventional cell.", "The remaining notes are on the crystal's structure and ground state.", "r²SCAN puts Cu's and Ag's filled d levels too high, so such a compound's gap is typically 0.8 to 1.5 eV too narrow, and can close."], "caution": "The crystal's structure or ground state is in some doubt; see the notes after the results.", "values": {"has_imaginary_modes": false, "highest_frequency_cm-1": 813, "optical_frequencies_at_gamma_cm-1": [27, 27, 30, 43, 43, 50, 60, 60, 69, 76, 76, 77, 78, 81, 81, 123, 123, 133, 173, 173, 183, 196, 216, 216, 224, 262, 262, 325, 325, 359, 359, 376, 376, 399, 399, 424, 434, 745, 745, 753, 757, 762, 762, 785, 799], "highest_longitudinal_frequency_at_gamma_cm-1": 813, "frequencies_at_zone_boundary_cm-1": {"q = (1/2, 0, 1/2)": [23, 23, 30, 30, 39, 39, 48, 48, 51, 51, 59, 59, 80, 80, 86, 86, 104, 104, 145, 145, 158, 158, 167, 167, 200, 200, 215, 215, 247, 247, 348, 348, 355, 355, 381, 381, 397, 397, 436, 436, 752, 752, 758, 758, 765, 765, 798, 798], "q = (0, 1/2, 1)": [27, 33, 37, 39, 42, 45, 48, 50, 51, 57, 60, 60, 78, 86, 91, 92, 100, 106, 117, 121, 122, 159, 171, 178, 183, 222, 223, 237, 246, 247, 341, 348, 358, 359, 380, 384, 392, 399, 415, 437, 739, 750, 757, 761, 764, 771, 788, 805], "q = (0, 0, 3/2)": [42, 42, 42, 42, 48, 48, 57, 57, 57, 57, 63, 63, 84, 84, 84, 84, 120, 120, 139, 139, 139, 139, 140, 140, 227, 227, 227, 227, 230, 230, 355, 355, 355, 355, 391, 391, 391, 391, 418, 418, 753, 753, 753, 753, 763, 763, 795, 795]}, "dispersion_cm-1": {"(ζ, 0, 0)": {"ζ = 0": [0, 0, 0, 27, 30, 37, 43, 43, 50, 60, 60, 69, 76, 77, 78, 80, 81, 83, 123, 133, 136, 173, 178, 183, 196, 216, 220, 224, 262, 262, 325, 325, 359, 370, 376, 388, 399, 412, 424, 434, 745, 753, 757, 762, 762, 783, 785, 799], "ζ = 3/4*": [31, 34, 37, 43, 44, 48, 50, 51, 56, 58, 63, 65, 70, 72, 83, 84, 105, 106, 128, 134, 151, 151, 168, 174, 192, 205, 224, 228, 246, 247, 345, 347, 357, 357, 383, 386, 389, 402, 416, 437, 745, 752, 753, 760, 764, 768, 788, 805], "ζ = 3/2": [27, 33, 37, 39, 42, 45, 48, 50, 51, 57, 60, 60, 78, 86, 91, 92, 100, 106, 117, 121, 122, 159, 171, 178, 183, 222, 223, 237, 246, 247, 341, 348, 358, 359, 380, 384, 392, 399, 415, 437, 739, 750, 757, 761, 764, 771, 788, 805]}, "(ζ, ζ, 0)": {"ζ = 0": [0, 0, 0, 27, 30, 37, 43, 43, 50, 60, 60, 69, 76, 77, 78, 80, 81, 83, 123, 133, 136, 173, 178, 183, 196, 216, 220, 224, 262, 262, 325, 325, 359, 370, 376, 388, 399, 412, 424, 434, 745, 753, 757, 762, 762, 783, 785, 799], "ζ = 1/3*": [25, 33, 35, 37, 40, 42, 49, 52, 54, 58, 60, 61, 70, 79, 85, 91, 94, 101, 134, 137, 140, 162, 169, 173, 186, 207, 223, 235, 245, 248, 345, 350, 352, 357, 376, 387, 393, 404, 420, 436, 745, 750, 757, 759, 764, 774, 788, 802], "ζ = 1/2": [27, 33, 37, 39, 42, 45, 48, 50, 51, 57, 60, 60, 78, 86, 91, 92, 100, 106, 117, 121, 122, 159, 171, 178, 183, 222, 223, 237, 246, 247, 341, 348, 358, 359, 380, 384, 392, 399, 415, 437, 739, 750, 757, 761, 764, 771, 788, 805]}, "(0, 0, ζ)": {"ζ = 0": [0, 0, 0, 27, 27, 37, 43, 43, 50, 60, 60, 69, 76, 76, 78, 80, 81, 81, 123, 123, 134, 173, 173, 195, 196, 216, 216, 224, 262, 262, 325, 325, 359, 359, 376, 376, 399, 399, 434, 464, 745, 745, 757, 762, 762, 762, 799, 813], "ζ = 3/4*": [29, 29, 38, 42, 42, 48, 48, 51, 57, 57, 64, 64, 66, 68, 83, 85, 85, 91, 141, 141, 151, 171, 175, 175, 196, 196, 207, 228, 251, 251, 340, 340, 356, 356, 385, 385, 397, 397, 417, 449, 746, 746, 760, 762, 762, 764, 790, 810], "ζ = 3/2": [42, 42, 42, 42, 48, 48, 57, 57, 57, 57, 63, 63, 84, 84, 84, 84, 120, 120, 139, 139, 139, 139, 140, 140, 227, 227, 227, 227, 230, 230, 355, 355, 355, 355, 391, 391, 391, 391, 418, 418, 753, 753, 753, 753, 763, 763, 795, 795]}}, "density_of_states": {"bin_width_cm-1": 50, "percent_of_modes": [14, 21, 8, 9, 10, 1, 4, 11, 6, 0, 0, 0, 0, 0, 3, 12, 1]}, "mean_frequency_cm-1": 277, "mean_frequency_by_element_cm-1": {"Ag": 80, "As": 307, "O": 417}, "debye_temperature_of_the_mean_frequency_K": 531, "widest_gap_cm-1": 275, "branch_groups": [{"branches": 30, "range_cm-1": [0, 262], "kinetic_energy_percent": {"Ag": 59, "O": 28, "As": 13}}, {"branches": 10, "range_cm-1": [325, 464], "kinetic_energy_percent": {"O": 88}}, {"branches": 8, "range_cm-1": [739, 813], "kinetic_energy_percent": {"O": 84, "As": 16}}], "zero_point_energy_meV_per_atom": 51.5, "vibrational_free_energy_meV_per_atom": {"50 K": 50, "100 K": 45, "200 K": 25, "298 K": -5, "600 K": -132, "1000 K": -357}, "vibrational_entropy_J_per_K_mol_atoms": {"50 K": 6.5, "100 K": 13.9, "200 K": 24.6, "298 K": 32.2, "600 K": 47.8, "1000 K": 60.0}, "isochoric_heat_capacity_J_per_K_mol_atoms": {"50 K": 8.3, "100 K": 12.9, "200 K": 17.9, "298 K": 20.5, "600 K": 23.5, "1000 K": 24.4}, "isochoric_specific_heat_at_298_K_J_per_g_K": 0.355, "mean_on_site_force_constant_N_per_m": {"Ag": 64, "As": 706, "O": 218}, "rms_displacement_along_one_axis_at_298_K_Å": {"Ag": 0.168, "As": 0.111, "O": 0.141}, "rms_displacement_along_one_axis_at_0_K_Å": {"Ag": 0.053, "As": 0.04, "O": 0.066}, "rms_displacement_by_axis_at_298_K_Å": {"Ag": {"c": 0.164, "perpendicular to c": 0.17}, "As": {"c": 0.108, "perpendicular to c": 0.112}, "O": {"c": 0.136, "perpendicular to c": 0.143}}}, "measured": ["Measured on Ag3AsO4 (P-43n): heat capacity 173.9 J/(mol K) (298 K).", "Measured on Ag3AsO4 (P-43n): heat capacity 173.86 J/(mol K), or 21.733 J/(K·mol of atoms) (298.15 K).", "Measured on Ag3AsO4 (P-43n): standard entropy 275.83 J/(mol K) (298.15 K).", "Measured on Ag3AsO4 (cubic, P-43n): standard entropy 276 J/(mol K) (298 K).", "Measured on Ag3AsO4 (cubic, P-43n): standard entropy 34.5 J/(K·mol of atoms) (298 K)."], "structure": {"cell": {"a": 8.695, "c": 10.609}, "sites": [["Ag", "18b", 0.0305, 0.2667, 0], ["As", "6a", 0, 0, 0.237], ["O", "6a", 0, 0, 0.396], ["O", "18b", 0.2123, 0.0951, 0.1814]], "relaxed_in": "r²SCAN", "starting_structure": "a calculated one from the Alexandria database"}, "ground_state": {"method": "r²SCAN", "program": "dft", "energy_above_hull_meV_per_atom": 7, "magnetic_order": "none"}, "notes_on_the_results": {"notes": ["For the interpolation, each force constant, apart from the dipoles' part, which is summed by Ewald's method, is shared among its pair's periodic images, with weights that fall as the seventh power of their distance, and the shares are then adjusted to meet Born and Huang's conditions of rotational invariance and zero stress. That leaves the modes at the superlattice's own wavevectors as they were calculated.", "The zone's boundary is listed only where a wave doubles the cell. The softest mode there has 93% of its kinetic energy on Ag. Ag moves furthest.", "The dispersion's lines are in the reciprocal axes of the conventional cell, and run from Γ up to the wave that doubles the primitive cell. A point with * is interpolated, which is least sure for the lowest branches, and can make a real mode imaginary, or an imaginary one real. At ζ = 0 the longitudinal modes have their shift for that direction.", "The remaining notes are on the crystal's structure and ground state.", "The crystal lies 7 meV per atom above another structure of this formula, one built by analogy with a form of Ag₃VO₄, in space group C2/c."]}, "run_times": {"this_property": ["r²SCAN single point (16 atoms, 256 k-points): 29 s on 4 vCPUs (AMD EPYC).", "r²SCAN single point, 72 runs: from 21 s (16 atoms, 256 k-points) to 2.1 min (32 atoms, 128 k-points) on 16 vCPUs, summing to 65 min.", "r²SCAN DFPT permittivity and Born charges with their ground state (16 atoms, 196 k-points, 500-point k-mesh for the density and further k-points of its own for the field's response): 1.8 min on 16 vCPUs (AMD EPYC).", "phonopy, phonon spectrum and thermal properties from given force constants (16 atoms): 2 s on 4 vCPUs (AMD EPYC).", "phonopy, phonon spectrum and thermal properties from given force constants (16 atoms): 16 s on 1 vCPU (Intel Xeon).", "phonopy, phonon density of states from given force constants (16 atoms): 4 s on 1 vCPU (Intel Xeon).", "phonopy, phonon dispersion from given force constants (16 atoms): 1 s on 1 vCPU (Intel Xeon).", "Together these used 18 vCPU-hours."]}}